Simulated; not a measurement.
{"formula": "KInTe2", "space_group": "I4/mcm", "property": "relaxed structure and formation energy", "method": {"name": "r²SCAN+rVV10", "program": "dft", "known_error": "On compounds with a large volume per atom in our tests, it missed measured formation enthalpies by 0.06 eV per atom and volumes by 1.7% on average. Its competing phases and elements may have used one too. Put on one zero, their energies agreed within 0.13 meV per atom in nine of ten, but about one magnetic run in fifty ended in another state."}, "notes": ["A learned potential took the relaxation's first steps, and DFT finished it. No distortion of lower symmetry was looked for, except any that an order of spins or orbitals brings, so the crystal may be unstable against one.", "The values with spin–orbit coupling rest on a further run, with no atom moved. All the others leave it out.", "The hull is built from a list of measured and predicted phases of these elements, in the same method. Most of those were relaxed by a learned potential and then loosely by DFT, which in a few left the potential's cell as it was.", "The formation energy is relative to bcc K, fcc In and trigonal Te.", "The gap in r²SCAN+rVV10 is typically 20 to 30% too narrow, by our tests.", "With spin–orbit coupling a gap in r²SCAN+rVV10 is usually too narrow, so it needn't be nearer the real one than the gap without."], "structure": {"cell": {"a": 8.603, "c": 7.329}, "sites": [["K", "4a", 0, 0, 0.25], ["In", "4b", 0, 0.5, 0.25], ["Te", "8h", 0.1769, 0.6769, 0]], "relaxed_in": "r²SCAN+rVV10", "before_relaxation": {"source": "a measured one from the Crystallography Open Database", "space_group": "I4/mcm", "cell": {"a": 8.598, "c": 7.312}, "sites": [["K", "4a", 0, 0, 0.25], ["In", "4b", 0, 0.5, 0.25], ["Te", "8h", 0.1754, 0.6754, 0]]}}, "values": {"formation_energy_eV_per_atom": -0.882, "energy_above_hull_meV_per_atom": 0, "cohesive_energy_eV_per_atom": 3.03, "band_gap_eV": 1.31, "gap_is_direct": false, "least_direct_gap_eV": 1.53, "density_g_per_cm3": 5.01, "volume_Å3_per_atom": 33.9, "magnetic_order": "none", "formation_energy_with_spin_orbit_eV_per_atom": -0.877, "band_gap_with_spin_orbit_eV": 1.19, "least_direct_gap_with_spin_orbit_eV": 1.52, "dimensions_of_bonding": 3, "is_polar": false, "nearest_neighbours_Å": {"In–Te": 2.83, "K–Te": 3.66}, "neighbours": {"K": "8 Te at 3.66 Å and 2 K at 3.66 Å", "In": "4 Te at 2.83 Å [InTe₄ tetrahedron, angles 99 to 115°]", "Te": "2 In at 2.83 Å (81° apart) and 4 K at 3.66 Å"}, "shortest_distances_of_other_pairs_Å": {"In–In": 3.66}, "lowest_mixture_of_other_formulas": [{"formula": "K3InTe3", "space_group": "P2_1/c", "share_of_atoms": 0.583, "formation_energy_eV_per_atom": -1.053, "structure_is_by_analogy": true}, {"formula": "In2Te3", "space_group": "Cc", "share_of_atoms": 0.417, "formation_energy_eV_per_atom": -0.42, "structure_is_from": "our own calculations"}], "energy_above_that_mixture_meV_per_atom": -93}, "measured": ["Measured at 296 K: a = 8.598 Å and c = 7.312 Å (Hung and Hwu, Acta Crystallographica C, 1993; COD 2001367). The relaxed volume is 0.3% larger. In the measured cell, the relaxed fractional coordinates put every atom within 0.02 Å of its measured place.", "Measured: volume 33.78 Å³/atom (296 K, diffraction).", "Measured: volume 33.53 Å³/atom (diffraction)."], "notes_on_the_results": {"notes": ["Through its 4 Te, In shares edges with 2 In. That count leaves out K.", "Learned potentials relaxed some other structures of this formula and put them higher, and DFT didn't calculate them. The nearest is in space group I-42d, and is estimated to lie about 80 meV per atom higher.", "The relaxed crystal is itself among the listed phases, one from the Materials Project, and the Materials Project or the COD lists a sample in its space group.", "No moments survive from a start with parallel spins.", "The band gap is indirect, from a point near k = (0.23, 0.23, 0) to the zone-boundary point k = (1, 0, 0). The least direct gap lies at the zone-boundary point k = (1, 0, 0). Here k is in the reciprocal axes of the conventional cell."]}, "run_times": {"relaxation_and_ground_state": ["r²SCAN+rVV10 single point, 3 runs (8 atoms): from 5 s (3×3×3 k-mesh) to 10 s (144 k-points) on 4 vCPUs (Intel Xeon), summing to 25 s.", "r²SCAN+rVV10 relaxation (8 atoms, 32 k-points, 6 steps): 8 s on 4 vCPUs (AMD EPYC 9R45).", "r²SCAN+rVV10 single point with band energies, 2 runs (8 atoms, 32 k-points): 6 s (bands at 12 k-points) and 22 s (bands at 37 k-points) on 4 vCPUs (AMD EPYC).", "r²SCAN+rVV10+SOC single point with band energies, 2 runs (8 atoms, 3×3×3 k-mesh): 13 s (bands at 8 k-points) and 53 s (with a search for the band edges over many further k-points) on 4 vCPUs.", "Together these used 8.5 vCPU-minutes."]}}